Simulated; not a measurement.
{"formula": "NaY3SiS7", "space_group": "P6_3", "property": "surface energy and band edges", "of": {"face": "(0 0 0 1)", "terminations": ["Si, with NaS at 0.75 Å beneath it as cut", "3 Y, with 3 S at 0.22 Å beneath it as cut"]}, "method": {"name": "r²SCAN on a slab", "program": "dft"}, "notes": ["The cut breaks 14.0 Y–S (2.80 to 3.21 Å), 3.5 Na–S (2.70 Å) and 1.2 Si–S (2.11 Å) bonds per nm², for the two new faces together.", "The slab's two sides differ, so its energy and stress are their means, and any pair of numbers is in the order of the terminations.", "The slab is bare and stoichiometric. A learned potential (PET-OMat) chose its cut.", "The remaining notes are on the crystal's structure and ground state.", "The gap in r²SCAN is typically 20 to 30% too narrow, by our tests."], "caution": "Some of these results are doubtful; see the notes after them.", "values": {"mean_surface_energy_J_per_m2": null, "ionisation_energy_eV": null, "electron_affinity_eV": null}, "structure": {"cell": {"a": 9.945, "c": 5.742}, "sites": [["Na", "2a", 0, 0, 0], ["Y", "6c", 0.1315, 0.3623, 0.2849], ["Si", "2b", "1/3", "2/3", 0.8727], ["S", "2b", "1/3", "2/3", 0.5055], ["S", "6c", 0.0971, 0.2612, 0.7472], ["S", "6c", 0.1087, 0.5853, 0.0223]], "relaxed_in": "r²SCAN", "starting_structure": "a measured one from the Crystallography Open Database", "slab": {"atoms": 72, "thickness_A": 17.2, "surface_cell": {"a": 9.94, "b": 9.94, "gamma": 120.0}}}, "ground_state": {"method": "r²SCAN", "program": "dft", "energy_above_hull_meV_per_atom": 60, "magnetic_order": "none"}, "notes_on_the_results": {"notes": ["As cut, the slab has an electric field inside, from a polar cut or from charge that passes between its sides, and it wasn't relaxed. Another termination of this face needn't have one. Such a field tilts a slab's levels, and makes its energy depend on its thickness. So its figures are unreliable, and none is given as a value."], "on_the_method": {"known_error": "None applies, since it gives no value."}}, "run_times": {"this_property": ["The learned potential PET-OMat, first guess at the structure, which DFT may not use (24 atoms): 7 s on 4 vCPUs (Intel Xeon).", "The learned potential PET-OMat, screening and relaxations of candidate slabs, 5 runs (at most 128 atoms): from 55 s (1 face) to 8.6 min (13 faces) on 16 vCPUs (AMD EPYC), summing to 14 min.", "r²SCAN relaxation in a fixed cell, 4 runs (cell with vacuum): from 36 s (48 atoms, 6 k-points, 6 steps) to 89 s (120 atoms, 3 k-points, 6 steps) on 16 vCPUs (Intel Xeon), summing to 4.0 min.", "r²SCAN single point, 14 runs: from 21 s (72 atoms, 3 k-points, cell with vacuum) to 13 min (120 atoms, 24 k-points, cell with vacuum) on 16 vCPUs (Intel Xeon), summing to 33 min.", "r²SCAN single point, 5 runs (24 atoms): from 30 s (36 k-points) to 84 s (42 k-points) on 4 vCPUs (Intel Xeon), summing to 4.3 min.", "r²SCAN single point with band energies, 2 runs (bands at 18 k-points, cell with vacuum): 89 s (72 atoms, 12 k-points) and 6.4 min (120 atoms, 8 k-points) on 16 vCPUs (Intel Xeon).", "r²SCAN single point with band energies (24 atoms, 36 k-points, bands at 1 k-point): 34 s on 4 vCPUs (Intel Xeon).", "HSE06 single point with band energies (24 atoms, 36 k-points, bands at 3 k-points): 1.7 min on 16 vCPUs (Intel Xeon).", "HSE06 single point, 2 runs (cell with vacuum): 2.1 min (48 atoms, 6 k-points) and 4.0 min (72 atoms, 3 k-points) on 16 vCPUs (Intel Xeon).", "Together these used 18 vCPU-hours.", "These runs were for 6 cuts of its faces together."]}}